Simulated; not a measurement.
{"formula": "CaMgGa2", "space_group": "Pnma", "property": "electric field gradients and quadrupole couplings", "method": {"name": "r²SCAN", "program": "dft", "known_error": "In our tests on 74 crystals, 83 quadrupole couplings of various elements lay typically 10% from the measured ones, and within 25% four times in five, though small ones can be far off."}, "notes": ["The gradients are for atoms at rest. Vzz is the tensor's principal value of largest size. A coupling is the size of eQVzz/h, for the isotope's tabulated quadrupole moment Q (Stone, IAEA, INDC(NDS)-0833, 2021). A site's number counts its element's sites in the structure's order."], "caution": "Some of these results are doubtful; see the notes after them.", "values": {"sites": {"Ca": {"Vzz_1e21_V_per_m2": 1.16, "asymmetry": 0.17, "isotope": "43Ca", "quadrupole_coupling_size_MHz": 1.15, "highest_NQR_line_MHz": 0.245}, "Mg": {"Vzz_1e21_V_per_m2": 1.21, "asymmetry": 0.68, "isotope": "25Mg", "quadrupole_coupling_size_MHz": 5.81, "highest_NQR_line_MHz": 1.62}, "Ga1": {"Vzz_1e21_V_per_m2": 5.73, "asymmetry": 0.26, "Vzz_axis": "at 85° to its shortest bond (to Ga)", "isotope": "69Ga", "quadrupole_coupling_size_MHz": 23.7, "highest_NQR_line_MHz": 12.0}, "Ga2": {"Vzz_1e21_V_per_m2": -4.81, "asymmetry": 0.29, "Vzz_axis": "along b", "isotope": "69Ga", "quadrupole_coupling_size_MHz": 19.9, "highest_NQR_line_MHz": 10.1}}}, "structure": {"cell": {"a": 8.12, "b": 4.199, "c": 10.744}, "sites": [["Ca", "4c", 0.1324, 0.25, 0.1342], ["Mg", "4c", 0.4946, 0.25, 0.8899], ["Ga", "4c", 0.1635, 0.25, 0.8279], ["Ga", "4c", 0.2404, 0.25, 0.4302]], "relaxed_in": "r²SCAN", "starting_structure": "a calculated one from the Alexandria database"}, "ground_state": {"method": "r²SCAN", "program": "dft", "energy_above_hull_meV_per_atom": 27, "magnetic_order": "none"}, "notes_on_the_results": {"notes": ["By Löwdin's projections, Ga1's p orbital along the axis of Vzz holds 0.86 electrons, and the two across it 0.91 each on average; Ga2's p orbital along the axis of Vzz holds 0.91 electrons, and the two across it 0.99 each on average. These counts move charge from anions to cations, so they compare only between sites with like neighbours, and to about 0.03 electron. In our tests an imbalance of under 0.2 electron followed the gradient poorly.", "At Ca and Mg, a coarser mesh of k-points may change the gradient by up to a quarter, or by 0.04 × 10²¹ V/m² where it is small."]}, "run_times": {"this_property": ["r²SCAN single point with electric field gradients, 2 runs (16 atoms): 16 s (240 k-points) and 24 s (520 k-points) on 16 vCPUs (AMD EPYC).", "r²SCAN single point (16 atoms, 240 k-points): 21 s on 16 vCPUs (AMD EPYC).", "Together these used 16 vCPU-minutes."]}}